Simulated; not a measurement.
{"formula": "Gd3InO6", "space_group": "Cmc2_1", "property": "infrared spectrum", "method": {"name": "r²SCAN, from the harmonic vibrations at Γ and the Born charges, with those charges from Berry phases, and with the electronic permittivity in HSE06", "program": "dft", "known_error": "In our tests of r²SCAN on 200 measured infrared and Raman lines of 41 crystals, half of the frequencies were within 1.6% and nine in ten within 7%, soft ones worst, but no intensity was compared with a measurement; none of those tests was on a magnet."}, "notes": ["In our tests HSE06's electronic permittivity was 5% below the measured one in MnO, and 7 to 25% below PBEsol+U's in four oxides.", "By symmetry, the optical modes are 13A2, seen in Raman spectra alone; and 16A1 + 12B1 + 16B2, seen in both Raman and infrared spectra.", "Only a few kinds of bond are examined in naming a mode's motion, so it may also stretch others.", "The lines are at their harmonic, transverse frequencies. Stability away from Γ wasn't calculated. Intensities are areas, averaged over directions and for a mole of the formula as it's written. A relative one has the largest as 100, and is null where symmetry forbids the line. Brackets give the direction of the field that is absorbed. Only the main shares of the kinetic energy are given.", "The remaining notes are on the crystal's structure and ground state.", "The gap in r²SCAN is typically 20 to 30% too narrow, by our tests.", "r²SCAN can choose the wrong magnetic order, or give one to a crystal that really has none."], "caution": "Some of these results are doubtful; see the notes after them.", "values": {"infrared_active_lines": 44, "strongest_line_cm-1": 272, "its_intensity_km_per_mol": 1793, "total_intensity_km_per_mol": 7678, "highest_polar_longitudinal_frequency_cm-1": 646, "lines": [{"frequency_cm-1": 59, "symmetry": "A2", "relative_intensity": null, "raman_active": true, "kinetic_energy": "Gd 49%, In 45%"}, {"frequency_cm-1": 65, "symmetry": "A1 (∥ c)", "relative_intensity": 0, "raman_active": true, "kinetic_energy": "In 66%, Gd 22%"}, {"frequency_cm-1": 89, "symmetry": "B1 (∥ a)", "relative_intensity": 0, "raman_active": true, "kinetic_energy": "Gd 86%"}, {"frequency_cm-1": 105, "symmetry": "A2", "relative_intensity": null, "raman_active": true, "kinetic_energy": "Gd 83%"}, {"frequency_cm-1": 107, "symmetry": "B2 (∥ b)", "relative_intensity": 0, "raman_active": true, "kinetic_energy": "Gd 82%"}, {"frequency_cm-1": 108, "symmetry": "B1 (∥ a)", "relative_intensity": 0, "raman_active": true, "kinetic_energy": "Gd 82%"}, {"frequency_cm-1": 114, "symmetry": "A1 (∥ c)", "relative_intensity": 0, "raman_active": true, "kinetic_energy": "Gd 94%"}, {"frequency_cm-1": 119, "symmetry": "B2 (∥ b)", "relative_intensity": 0, "raman_active": true, "kinetic_energy": "Gd 54%, In 40%"}, {"frequency_cm-1": 120, "symmetry": "A2", "relative_intensity": null, "raman_active": true, "kinetic_energy": "Gd 83%"}, {"frequency_cm-1": 122, "symmetry": "A1 (∥ c)", "relative_intensity": 0, "raman_active": true, "kinetic_energy": "Gd 97%"}, {"frequency_cm-1": 128, "symmetry": "A2", "relative_intensity": null, "raman_active": true, "kinetic_energy": "Gd 79%"}, {"frequency_cm-1": 134, "symmetry": "B2 (∥ b)", "relative_intensity": 0, "raman_active": true, "kinetic_energy": "Gd 60%, In 36%"}, {"frequency_cm-1": 139, "symmetry": "B1 (∥ a)", "relative_intensity": 3, "raman_active": true, "kinetic_energy": "Gd 49%, In 44%"}, {"frequency_cm-1": 147, "symmetry": "B2 (∥ b)", "relative_intensity": 2, "raman_active": true, "kinetic_energy": "Gd 51%, In 44%"}, {"frequency_cm-1": 153, "symmetry": "A2", "relative_intensity": null, "raman_active": true, "kinetic_energy": "Gd 84%"}, {"frequency_cm-1": 157, "symmetry": "A1 (∥ c)", "relative_intensity": 8, "raman_active": true, "kinetic_energy": "In 45%, O 30%, Gd 25%"}, {"frequency_cm-1": 173, "symmetry": "A1 (∥ c)", "relative_intensity": 0, "raman_active": true, "kinetic_energy": "Gd 78%"}, {"frequency_cm-1": 174, "symmetry": "B2 (∥ b)", "relative_intensity": 2, "raman_active": true, "kinetic_energy": "Gd 93%"}, {"frequency_cm-1": 194, "symmetry": "B1 (∥ a)", "relative_intensity": 2, "raman_active": true, "kinetic_energy": "Gd 86%"}, {"frequency_cm-1": 208, "symmetry": "A1 (∥ c)", "relative_intensity": 1, "raman_active": true, "kinetic_energy": "Gd 56%, O 39%"}, {"frequency_cm-1": 223, "symmetry": "A1 (∥ c)", "relative_intensity": 5, "raman_active": true, "kinetic_energy": "O 41%, Gd 39%, In 20%"}, {"frequency_cm-1": 223, "symmetry": "A2", "relative_intensity": null, "raman_active": true, "kinetic_energy": "O 89%"}, {"frequency_cm-1": 226, "symmetry": "B2 (∥ b)", "relative_intensity": 0, "raman_active": true, "kinetic_energy": "Gd 71%, In 22%"}, {"frequency_cm-1": 234, "symmetry": "B1 (∥ a)", "relative_intensity": 4, "raman_active": true, "kinetic_energy": "O 97%"}, {"frequency_cm-1": 267, "symmetry": "B1 (∥ a)", "relative_intensity": 99, "raman_active": true, "kinetic_energy": "O 81%, Gd 16%"}, {"frequency_cm-1": 269, "symmetry": "A1 (∥ c)", "relative_intensity": 6, "raman_active": true, "kinetic_energy": "O 92%"}, {"frequency_cm-1": 272, "symmetry": "B2 (∥ b)", "relative_intensity": 100, "raman_active": true, "kinetic_energy": "O 85%"}, {"frequency_cm-1": 278, "symmetry": "A2", "relative_intensity": null, "raman_active": true, "kinetic_energy": "O 94%"}, {"frequency_cm-1": 305, "symmetry": "B1 (∥ a)", "relative_intensity": 0, "raman_active": true, "kinetic_energy": "O 97%"}, {"frequency_cm-1": 310, "symmetry": "B2 (∥ b)", "relative_intensity": 11, "raman_active": true, "kinetic_energy": "O 96%"}, {"frequency_cm-1": 317, "symmetry": "A1 (∥ c)", "relative_intensity": 84, "raman_active": true, "kinetic_energy": "O 91%"}, {"frequency_cm-1": 328, "symmetry": "B1 (∥ a)", "relative_intensity": 0, "raman_active": true, "kinetic_energy": "O 99%"}, {"frequency_cm-1": 328, "symmetry": "A2", "relative_intensity": null, "raman_active": true, "kinetic_energy": "O 94%"}, {"frequency_cm-1": 345, "symmetry": "A2", "relative_intensity": null, "raman_active": true, "kinetic_energy": "O 98%"}, {"frequency_cm-1": 347, "symmetry": "A1 (∥ c)", "relative_intensity": 1, "raman_active": true, "kinetic_energy": "O 93%"}, {"frequency_cm-1": 360, "symmetry": "B1 (∥ a)", "relative_intensity": 7, "raman_active": true, "kinetic_energy": "O 98%"}, {"frequency_cm-1": 361, "symmetry": "A2", "relative_intensity": null, "raman_active": true, "kinetic_energy": "O 98%"}, {"frequency_cm-1": 361, "symmetry": "A1 (∥ c)", "relative_intensity": 9, "raman_active": true, "kinetic_energy": "O 92%"}, {"frequency_cm-1": 364, "symmetry": "B2 (∥ b)", "relative_intensity": 0, "raman_active": true, "kinetic_energy": "O 97%"}, {"frequency_cm-1": 386, "symmetry": "B1 (∥ a)", "relative_intensity": 4, "raman_active": true, "kinetic_energy": "O 98%"}, {"frequency_cm-1": 387, "symmetry": "A1 (∥ c)", "relative_intensity": 19, "raman_active": true, "kinetic_energy": "O 98%"}, {"frequency_cm-1": 388, "symmetry": "A2", "relative_intensity": null, "raman_active": true, "kinetic_energy": "O 98%"}, {"frequency_cm-1": 396, "symmetry": "B2 (∥ b)", "relative_intensity": 7, "raman_active": true, "kinetic_energy": "O 95%"}, {"frequency_cm-1": 409, "symmetry": "B2 (∥ b)", "relative_intensity": 1, "raman_active": true, "kinetic_energy": "O 97%"}, {"frequency_cm-1": 446, "symmetry": "B1 (∥ a)", "relative_intensity": 1, "raman_active": true, "kinetic_energy": "O 94%", "motion": "stretches In–O"}, {"frequency_cm-1": 468, "symmetry": "A1 (∥ c)", "relative_intensity": 0, "raman_active": true, "kinetic_energy": "O 92%", "motion": "stretches In–O"}, {"frequency_cm-1": 493, "symmetry": "A2", "relative_intensity": null, "raman_active": true, "kinetic_energy": "O 96%", "motion": "stretches In–O"}, {"frequency_cm-1": 493, "symmetry": "B2 (∥ b)", "relative_intensity": 7, "raman_active": true, "kinetic_energy": "O 98%"}, {"frequency_cm-1": 503, "symmetry": "B2 (∥ b)", "relative_intensity": 8, "raman_active": true, "kinetic_energy": "O 95%", "motion": "stretches In–O"}, {"frequency_cm-1": 524, "symmetry": "A1 (∥ c)", "relative_intensity": 0, "raman_active": true, "kinetic_energy": "O 97%"}, {"frequency_cm-1": 535, "symmetry": "B2 (∥ b)", "relative_intensity": 0, "raman_active": true, "kinetic_energy": "O 94%"}, {"frequency_cm-1": 542, "symmetry": "B1 (∥ a)", "relative_intensity": 14, "raman_active": true, "kinetic_energy": "O 97%"}, {"frequency_cm-1": 549, "symmetry": "A2", "relative_intensity": null, "raman_active": true, "kinetic_energy": "O 97%"}, {"frequency_cm-1": 558, "symmetry": "A1 (∥ c)", "relative_intensity": 0, "raman_active": true, "kinetic_energy": "O 97%", "motion": "stretches In–O"}, {"frequency_cm-1": 593, "symmetry": "A1 (∥ c)", "relative_intensity": 15, "raman_active": true, "kinetic_energy": "O 94%", "motion": "stretches In–O"}, {"frequency_cm-1": 596, "symmetry": "B2 (∥ b)", "relative_intensity": 2, "raman_active": true, "kinetic_energy": "O 100%", "motion": "stretches In–O"}, {"frequency_cm-1": 604, "symmetry": "B2 (∥ b)", "relative_intensity": 0, "raman_active": true, "kinetic_energy": "O 95%"}]}, "structure": {"cell": {"a": 9.037, "b": 11.318, "c": 5.633}, "sites": [["Gd", "4a", 0, 0.1014, 0], ["Gd", "8b", 0.1957, 0.3939, 0.0521], ["In", "4a", 0, 0.3166, 0.5689], ["O", "4a", 0, 0.2807, 0.2169], ["O", "4a", 0, 0.4734, 0.7641], ["O", "8b", 0.1604, 0.0176, 0.2757], ["O", "8b", 0.1635, 0.2347, 0.7705]], "relaxed_in": "r²SCAN", "starting_structure": "a calculated one from the Alexandria database"}, "ground_state": {"method": "r²SCAN", "program": "dft", "energy_above_hull_meV_per_atom": 45, "magnetic_order": "antiferromagnetic", "kind_of_order_is_decided_in_this_method": false}, "notes_on_the_results": {"notes": ["The second strongest line, at 267 cm⁻¹, is 99% as strong as the strongest, so a small error could make them change places.", "The Born charges, as means over directions and each element's atoms, are 3.87 for Gd, 2.98 for In and −2.43 for O. A line's dipole needn't follow from the mean Born charges, since their principal values run from −3.00 to −2.05 for O.", "The remaining notes are on the crystal's structure and ground state.", "Another structure of this formula, one from the Materials Project in space group R-3, lies 37 meV per atom below the crystal.", "The magnetic order is undecided, since the lowest states are too close to rank with confidence.", "The gap depends on the order: in r²SCAN and on the same k-points, another state, with a net moment of 7.0 μB per formula unit, has a gap that is 0.07 eV wider."]}, "run_times": {"this_property": ["r²SCAN finite-difference Γ-point phonons with their ground state (20 atoms, 54 k-points, spin-polarised): 18 min on 16 vCPUs (AMD EPYC).", "r²SCAN single point with Berry-phase polarisation, 35 runs (20 atoms, 80 k-points, spin-polarised): 20 to 49 s each on 16 vCPUs (AMD EPYC), summing to 20 min.", "HSE06 single point (20 atoms, 16 k-points, spin-polarised): 53 s on 16 vCPUs (AMD EPYC).", "HSE06 DFPT permittivity and Born charges with their ground state (20 atoms, 16 k-points, further k-points of its own for the field's response, spin-polarised): 8.1 min on 32 vCPUs (AMD EPYC).", "Together these used 15 vCPU-hours."]}}